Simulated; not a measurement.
{"step": "N2O* → N2* + O*", "covered_by": "PF3*, 3 in the cell, or 2.9 a nm²", "face": "Ru(0001)", "about": "Part of a network of reactions for the thermal atomic layer deposition of Ru on itself. The slab was cut from the crystal at rev-vdW-DF2's lattice (a = 2.711, c = 4.276 Å), and is 6.4 Å thick, with its lowest 50% of atoms held. In rev-vdW-DF2's tests of this slab with Cl, CO and an adatom, a finer k-mesh than the energies' moved an energy of adsorption by up to 0.01 eV (0.5%), a wider cell (where the site was the same) by 0.01 eV (0.6%), and more held layers by 0.07 eV (3.3%), where the percentages are of those energies' mean size.", "method": "Plane-wave PAW DFT in our DFT code. rev-vdW-DF2 made the structures and vibrations, from starts that learned potentials proposed, and r²SCAN+rVV10, optB88-vdW and RPBE are single points on those structures. optB88-vdW is close kin to rev-vdW-DF2, so their agreement shows little. RPBE has no dispersion, so it binds large fragments too weakly, to the slab and to each other. A star marks what is adsorbed. Energies are electronic, with no zero-point energy unless they say so. PET-MAD ran with D3 dispersion. The slab is Ru64, with its lowest 32 atoms held, in a cell of 1.02 nm² by 22.5 Å, with a dipole correction. Its k-mesh is 2×2 shifted for structures and 3×3 shifted for energies, which are extrapolated from a Gaussian smearing of 0.2 eV. Each energy had a search for lower electronic states. rev-vdW-DF2's also tested for a magnet, and the other methods have spin only where it found one. In a bond or a structure the slab's atoms are marked (s) and the layer's (l), and z is from the slab's highest atom under the layer alone. Atoms count as bonded within 1.22 times the sum of their covalent radii plus 0.1 Å, and hollows of different stacking aren't told apart. Wavenumbers are with the slab held still, so by the reduced mass the stretch of a bond to one of its atoms is too low, by up to about half where that atom is much the lighter. The layer is held still too, so the stretch of a heavy atom's bond to one of its light atoms can be several times too low. The layer's copies are spectators, and whatever the equation names is added to them. Every structure has that same count, which stay whole on the slab but are arranged anew, and its energy is taken against the layer alone, as its own search arranged it, which needn't be the lowest way. What is added can squeeze the spectators into the rest of a small cell, which can cost more than on a wide face at this coverage. Only a metal atom that is added, bare or in a complex, may bond to spectators, and not if one of its ligands is their like. Any other bond to one counts as another species, and so as another step. Whether such a layer would form, or last at a process's temperature, isn't tested here. Each reactant and product is at its lowest found, in a cell of its own with the whole layer. But N2O* was sought by landing the free molecule, so a lower form may lie behind a barrier. A path may pass through such a form, and the values still count from the given one.", "the_layer_alone_in_rev-vdW-DF2": {"copies_by_their_bonds": {"P to 1 Ru": 3}}, "search": "The learned potential PET-MAD began 18 scans and 40 guesses with the bonds half made, tried tops in 112 further arrangements of the spectators, and refined the lowest. DFT tried 4 of its lowest paths, and a lower one may exist. Moves between sites, of the spectators too, are taken to be faster than the step.", "known_errors": ["Against 15 barriers of small molecules on Ru, Rh, Ir and NiAl, derived from measurements (three are those of functionals that match molecular beams, one of them RPBE), the mean absolute error was 0.41 eV (46% of the mean size) in rev-vdW-DF2, 0.50 (55%) in r²SCAN+rVV10, 0.35 (39%) in optB88-vdW and 0.16 (18%) in RPBE. On average rev-vdW-DF2 put the 7 from the gas 0.56 eV (77%) too low, the 5 splittings on the surface 0.29 eV (31%) too low and the 3 recombinations 0.28 eV (22%) too high. In rev-vdW-DF2, 29 differences between them of over 0.2 eV (0.87 on average) were 58% off, and 86% had the right sign. So rev-vdW-DF2 missed our pass mark (0.2 eV and 25%, with differences under 50% off and 85% right in sign). RPBE met it. Trends between faces are barely tested. No measured case had a halogen, a precursor or a large ligand, or was on Mo or a silicide.", "That check is of clean faces. Among spectators only two values were checked, water's binding among O on Ru and CO's barrier to burning among O on Rh (with 0.44 of a layer, against the measured 0.5), and the mean absolute error was 0.18 eV (20% of the mean size) in rev-vdW-DF2, 0.33 (37%) in r²SCAN+rVV10, 0.18 (21%) in optB88-vdW and 0.27 (30%) in RPBE. These are too few for a pass.", "A lower arrangement may exist. A fragment that is no step's reactant has seldom had such a start.", "Of 161 random states and tops on covered faces, a search twice as long from another seed found one lower by over 0.1 eV for 29 (18%), by 1.12 eV at most, and only a higher one for 25. It found one for 1 of the 2 that had none.", "In 14 random cases with no spin in the narrower cells, VASP's r²SCAN+rVV10 gave the saddles' heights over their two ends within 0.008 eV of this program's on average (1.0% of their mean size), and 0.04 eV at worst."], "outcome": "The top is a saddle that was converged on DFT's forces, with a negative curvature along its mode. DFT relaxations from its two sides gave the structures before and after it. Those could stop at 0.05 eV/Å, so either may be a shelf and no true minimum.", "top_above_the_reactants_eV": {"covered": {"rev-vdW-DF2": 0.1, "r²SCAN+rVV10": 0.14, "optB88-vdW": 0.11, "RPBE": 0.01, "range": "0.13 eV, of values near zero (0.04 eV without RPBE)"}, "clean": {"rev-vdW-DF2": 0.04, "r²SCAN+rVV10": 0.02, "optB88-vdW": 0.04, "RPBE": 0.08}}, "top_above_the_free_molecule_eV": {"covered": {"rev-vdW-DF2": -1.08, "r²SCAN+rVV10": -1.3, "optB88-vdW": -1.06, "RPBE": 0.11, "range": "1.41 eV, 159% of their mean size (0.24 eV without RPBE)", "signs": "differ, but only by RPBE's"}, "clean": {"rev-vdW-DF2": -1.21, "r²SCAN+rVV10": -1.44, "optB88-vdW": -1.17, "RPBE": -0.12}}, "top_above_the_products_eV": {"covered": {"rev-vdW-DF2": 2.97, "r²SCAN+rVV10": 3.12, "optB88-vdW": 3.1, "RPBE": 3.21, "range": "0.24 eV, 8% of their mean size (0.15 eV without RPBE)"}, "clean": {"rev-vdW-DF2": 2.87, "r²SCAN+rVV10": 3.02, "optB88-vdW": 2.99, "RPBE": 3.12}}, "reaction_energy_eV": {"covered": {"rev-vdW-DF2": -2.87, "r²SCAN+rVV10": -2.98, "optB88-vdW": -3.0, "RPBE": -3.2, "range": "0.33 eV, 11% of their mean size (0.13 eV without RPBE)", "signs": "agree"}, "clean": {"rev-vdW-DF2": -2.83, "r²SCAN+rVV10": -2.99, "optB88-vdW": -2.95, "RPBE": -3.04}}, "rise_of_the_top_from_the_clean_face_eV": {"rev-vdW-DF2": 0.13, "r²SCAN+rVV10": 0.15, "optB88-vdW": 0.11, "RPBE": 0.23, "range": "0.12 eV, 77% of their mean size (0.04 eV without RPBE)", "signs": "agree"}, "entrance": "PET-MAD pressed the molecule through the layer onto the slab and lifted it off in several ways, and DFT relaxed only the highest point of the lowest one or two, with the height of its centre held and springs that keep its bonds from stretching far, which can raise it. A point whose layer then moved by over 0.8 Å is passed over, so the easiest way in may be lower. It lay 4.4 Å from the slab, and at -0.09 eV against the free molecule in rev-vdW-DF2. So no clear barrier over the gas was seen, but the potential may hide one further in.", "rates": {"about": "By transition-state theory, at kT/h over the highest in free energy of the top and the two sides, with no tunnelling, diffusion or count of equivalent paths. Where two fragments meet, a constant is per site, and is to be multiplied by both coverages. The adsorbate's atoms vibrate harmonically on a rigid slab, with imaginary modes and those under 50 cm⁻¹ raised to that, which understates the entropy of what is loosely bound. They leave out the layer's own vibrations and the entropy of its arrangements.", "°C": [200, 300, 400], "forward": {"rev-vdW-DF2_zero_point_change_to_the_top_eV": -0.01, "rev-vdW-DF2_prefactor_over_the_top_at_300_°C_per_s": "4.4e+12", "log10_rate_constant_per_s": {"rev-vdW-DF2": [11.6, 11.8, 12.0], "r²SCAN+rVV10": [11.3, 11.6, 11.7], "optB88-vdW": [11.6, 11.8, 12.0], "RPBE": [12.6, 12.6, 12.7], "range": [1.3, 1.0, 1.0], "range_without_RPBE": [0.3, 0.2, 0.3]}}, "backward": {"rev-vdW-DF2_zero_point_change_to_the_top_eV": -0.04, "rev-vdW-DF2_prefactor_over_the_top_at_300_°C_per_s": "5.0e+11", "log10_rate_constant_per_s": {"rev-vdW-DF2": [-19.5, -14.1, -10.3], "r²SCAN+rVV10": [-21.1, -15.4, -11.4], "optB88-vdW": [-20.9, -15.2, -11.3], "RPBE": [-22.0, -16.2, -12.1], "range": [2.5, 2.1, 1.8], "range_without_RPBE": [1.6, 1.3, 1.1]}}, "from_the_gas": {"about": "Of an ideal gas that is trapped at every collision, and then either leaves or takes this step, on 15 sites a nm². It assumes a free way to where the path begins, which may be a ready hole in the layer, so the real chance may be orders of magnitude lower.", "collisions_per_site_and_s_at_10_Pa": [12000.0, 11000.0, 10000.0], "log10_chance_per_collision_if_the_way_in_is_free": {"rev-vdW-DF2": [0.0, 0.0, 0.0], "r²SCAN+rVV10": [0.0, 0.0, 0.0], "optB88-vdW": [0.0, 0.0, 0.0], "RPBE": [-5.2, -5.0, -4.8], "range": [5.2, 5.0, 4.8], "range_without_RPBE": [0.0, 0.0, 0.0]}}}, "in_rev-vdW-DF2": {"apart": {"N2O*": "N to 3 Ru; N to 1 Ru; O to 1 Ru", "N2*": "N to 1 Ru", "O*": "O to 3 Ru"}, "along_the_path": {"before": {"eV_against_the_top_on_the_structures_mesh": -0.06, "parting_N2–O3_Å": 1.37, "bonded": "N to 3 Ru; N to 1 Ru; O to 1 Ru"}, "top": {"eV_against_the_top_on_the_structures_mesh": 0.0, "parting_N2–O3_Å": 1.45, "bonded": "N to 3 Ru; N to 1 Ru; O to 1 Ru"}, "after": {"eV_against_the_top_on_the_structures_mesh": -2.8, "parting_N2–O3_Å": 4.28, "bonded": "N to 1 Ru; O to 3 Ru"}}, "at_the_top": {"bonds_to_the_slab_Å": {"N1–Ru(s)": [2.01, 2.03, 2.1], "N2–Ru(s)": [2.17], "O3–Ru(s)": [2.06]}, "own_bonds_Å": {"N1–N2": 1.34, "N2–O3": 1.45}, "bader_charge_e": -1.19, "bader_charges_e": {"N1": -0.6, "N2": 0.0, "O3": -0.59}, "work_function_eV": {"the_layer_alone": 5.68, "with_it": 5.81}, "wavenumbers_cm-1": "75i 216 299 336 422 433 587 691 981", "to_the_nearest_spectators_Å": ["N1–F(l) 3.47", "O3–P(l) 3.51", "N1–P(l) 4.28"], "structure_Å": "N1 0.00 0.00 1.15; N2 -1.12 -0.08 1.88; O3 -1.74 1.22 1.78; Ru(s) -1.41 -0.92 -0.10; Ru(s) 1.36 -0.93 -0.03; Ru(s) -0.01 1.60 -0.06; Ru(s) -2.71 1.41 -0.03; F(l) 1.25 2.61 3.06; P(l) -4.08 3.80 2.19; P(l) 4.06 -0.88 2.20"}}, "doubts": ["Some of these results are doubtful; see the notes after them."], "notes_on_the_results": {"doubts": ["In rev-vdW-DF2 2 of 5 starts of N2O* on the clean face didn't stay as they were. The lowest of those became N2* + O*, 2.79 eV below the given state, which may be short-lived."]}, "run_times": ["a search for a fragment's layers with the learned potential PET-MAD (96 atoms): 1,696 s on 16 vCPUs (AMD EPYC).", "anneals by molecular dynamics, and relaxations with a learned potential, and not DFT (76 atoms): 89 s on one shared H100.", "relaxations with a learned potential, and not DFT (76 atoms): 2 s on one shared H100.", "rev-vdW-DF2 relaxation of a slab in our DFT code, 4 runs (76 atoms): 71 to 138 s each on 16 vCPUs (AMD EPYC).", "rev-vdW-DF2 single point on a slab in our DFT code, with a search for lower electronic states, 3 runs (76 to 79 atoms): 54 to 332 s each on 16 vCPUs (AMD EPYC, Intel Xeon).", "a search for a fragment's poses with the learned potential PET-MAD (67 atoms): 562 s on 16 vCPUs (AMD EPYC).", "a search for a step's saddles with the learned potential PET-MAD, 2 runs (67 to 79 atoms): 1,170 to 2,150 s each on 16 vCPUs (AMD EPYC).", "a search for a fragment's poses among spectators with the learned potential PET-MAD (79 atoms): 731 s on 16 vCPUs (AMD EPYC).", "rev-vdW-DF2 search for a saddle and its ends in our DFT code, with the learned potential PET-MAD choosing the steps (79 atoms): 926 s on 16 vCPUs (AMD EPYC).", "r²SCAN+rVV10 single point on a slab in our DFT code, with a search for lower electronic states, 2 runs (76 to 79 atoms): 126 to 306 s each on 16 vCPUs (AMD EPYC, Intel Xeon).", "optB88-vdW single point on a slab in our DFT code, with a search for lower electronic states, 2 runs (76 to 79 atoms): 47 to 67 s each on 16 vCPUs (AMD EPYC, Intel Xeon).", "RPBE single point on a slab in our DFT code, with a search for lower electronic states, 2 runs (76 to 79 atoms): 32 to 42 s each on 16 vCPUs (AMD EPYC).", "rev-vdW-DF2 force constants of an adsorbate by finite differences in our DFT code (79 atoms): 613 s on 16 vCPUs (Intel Xeon)."]}